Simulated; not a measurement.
{"formula": "NaAuTe", "space_group": "P6_3/mmc", "property": "Bader charges", "method": {"name": "r²SCAN+rVV10, with Bader's analysis of the density", "program": "our DFT code", "known_error": "In our tests on over 100 crystals, our DFT code's and VASP's mean charges of an element differed by 0.01 e in the median, and by about 0.3 e at most, in perchlorates, where our DFT code's match a calculation with all the electrons."}, "notes": ["A Bader charge is not an oxidation state: in a salt it's usually smaller, and in an alloy it also counts how the atoms share the space.", "Our own script averages the atoms' charges, and gives any maximum of the density on a bond between two like atoms of a non-metal or metalloid to those atoms.", "Electrons between the atoms, as in an electride, count as an atom's unless the density has a maximum there.", "The values leave out spin–orbit coupling."], "caution": "The crystal's structure or ground state is in some doubt; see the notes after the results.", "values": {"mean_charges_e": {"Na": 0.87, "Au": -0.48, "Te": -0.38}, "mean_basin_volumes_Å3": {"Na": 9.9, "Au": 30.5, "Te": 36.7}}, "structure": {"cell": {"a": 4.651, "c": 8.244}, "sites": [["Na", "2a", 0, 0, 0], ["Au", "2c", "1/3", "2/3", 0.25], ["Te", "2d", "1/3", "2/3", 0.75]], "relaxed_in": "r²SCAN+rVV10", "starting_structure": "a measured one from the Crystallography Open Database"}, "ground_state": {"method": "r²SCAN+rVV10", "program": "our DFT code", "energy_above_hull_meV_per_atom": 19, "magnetic_order": "none"}, "notes_on_the_results": {"notes": ["The remaining notes are on the crystal's structure and ground state.", "The ground state's bands, in r²SCAN+rVV10, touch or overlap only slightly, and that functional can close a real gap."]}, "run_times": {"this_property": ["Our DFT code, r²SCAN+rVV10 single point with Bader charges (6 atoms, 726 k-points): 16 s on 4 vCPUs (AMD EPYC)."]}}